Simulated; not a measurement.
{"molecule": "WF6(NMe3)", "what": "How hexafluoro(trimethylamine)tungsten ionises, takes up an electron and breaks into ions, in the gas", "formula": "C3H9F6NW", "ligands": {"NMe3": "trimethylamine"}, "about": "Each species is calculated as one molecule in vacuum, in its lowest form found. Molecules are chosen to fill series, and some have never been made.", "series": ["The ions of WF6L (L neutral), in the gas", "Ions by the loss of F from WF6L (L neutral), in the gas", "Ions by the loss of L from WF6L (L neutral), in the gas"], "method": {"program": "PySCF 2.15.1, with density fitting. Our own code converges most of its orbitals, by direct minimisation, moves the atoms, and does some of its sums in a faster order.", "structures": "Relaxed in ωB97X-D3(BJ) and def2-TZVP (def2-SVP on C and H past 12 atoms), with core potentials beyond Kr, and with diffuse s and p functions for an anion. Differences of its forces gave the harmonic vibrations. Hirshfeld's charges and spins rest on spherical, spin-restricted Hartree–Fock atoms in their ground configurations, with fractional fillings.", "search": "A neutral's shapes, conformers and spins were searched with the learned potential OrbMol-v2, and then with DFT. Each ion was relaxed in its likely spins, first in def2-SVP, from the neutral's structure, from forms that the potential proposed and, with up to 8 atoms, from stretched and bent ones. It's the lowest form that any start reached, even if its bonds changed. Other isomers weren't searched for, and may lie lower.", "energies": "Differences of single points on those structures, with all electrons and scalar relativity (X2C), in x2c-TZVPPall with diffuse s, p and d functions (on H, x2c-TZVPall with a diffuse s). Each electronic state is the lowest found in ωB97X-D3(BJ), and the other methods start from it. Open shells are unrestricted, and so is a singlet where that was found to lower it. The main method is ωB97M-V, whose VV10 term is added after convergence, and B2GP-PLYP is a double hybrid. Each species has the spin that is lowest in ωB97M-V, unless all three other functionals put another lower. PBE0, and r²SCAN more so, tend to spread a hole or an extra electron too widely, which makes such ions too stable. An anion counts only if it holds its electron, in ωB97M-V and at its own structure, since the energy of one that doesn't depends on the basis.", "shared_terms": "Every method's value includes the same spin–orbit shift, from two-component X2C with Boettger's screening, in a split-valence basis, with 30% exact and 70% non-collinear Slater exchange, whose spin part is scaled where a transition metal's spin would otherwise change. In tests that scaling itself lowered a state by up to 0.14 eV (2% of an ionisation energy), and which states had it isn't recorded. The shift can also miss much of a degenerate level's lowering, which matters most in small radicals of heavy metals. Adiabatic values and thresholds are for 0 K, with the same unscaled zero-point energies. Vertical ones have none. An affinity is positive where the anion lies below the neutral.", "neutrals_whose_search_was_refined_in_PBE0-D3(BJ)_in_dft": ["WF6(NMe3)", "WF6", "NMe3"]}, "checks_against_measurements": ["On 24 measured vertical ionisation energies of transition metals' compounds (d⁰ and d¹⁰ halides and oxides, metallocenes and two carbonyls), ωB97M-V is off by a mean of 0.22 eV (2.3%), which passes the limit of 5% that was set beforehand, as do its trends. It had no case like this one, so this counts as unchecked.", "On 23 measured adiabatic ionisation energies of transition metals' compounds (small oxides, carbonyls, Cp compounds and three monofluorides), ωB97M-V is off by a mean of 0.22 eV (2.9%), which passes the limit of 5% that was set beforehand, as do its trends. It had no case like this one, so this counts as unchecked.", "On 36 measured adiabatic electron affinities of transition metals' compounds (mostly oxides and carbonyls, with only two halides), ωB97M-V is off by a mean of 0.20 eV (9.8%), which passes the limit of 12% that was set beforehand, as do its trends. It had no case like this one, so this counts as unchecked.", "On 14 measured vertical detachment energies (two thirds of them of metal halides' closed-shell anions), ωB97M-V is off by a mean of 0.13 eV (2.7%), but that is too few to judge. It gave no value for 1 more. Its mean signed error is -2.0%, and its largest is 0.22 eV. Its differences between related molecules are 17% off, and 5 of the 5 that are clearly not zero have the right sign. The other methods' mean errors are PBE0-D3(BJ) 11.1% on 14, r²SCAN-D4 15.0% on 14, B2GP-PLYP-D3(BJ) 5.4% on 14, CCSD(T) 1.2% on 14.", "On 16 measured thresholds of dissociative ionisation (of halomethanes, three hydrides and three carbonyls), ωB97M-V is off by a mean of 0.25 eV (2.1%), which passes the limit of 3% that was set beforehand, as do its trends. It had no case like this one, so this counts as unchecked.", "Vertical affinities and the other thresholds have no check of their own."], "check_of_the_search": "120 of these molecules, of up to 25 atoms, were drawn at random and calculated again from other starts, with twice the search. Of 63 main-group ones, 59 kept their ionisation energies and adiabatic affinity within 0.05 eV (about 0.5% of an ionisation energy), and in 1 a value changed by over 0.2 eV or only one search found the ion. Of 57 with a transition metal, 54 kept their ionisation energies and adiabatic affinity within 0.05 eV (about 0.5% of an ionisation energy), and in none a value changed by over 0.2 eV or only one search found the ion.", "check_in_a_second_code": "Psi4 1.11 repeated ωB97M-V's single points for 56 small molecules drawn at random, from its own first guess and with no search for the electronic state. Of 99 adiabatic ionisation energies and affinities, 88 agree within 0.02 eV (about 0.2% of an ionisation energy, or 1% of an affinity), and 9 differ by over 0.1 eV. In 8 of those Psi4's total energies are the higher, as they would be if it stopped in a higher state. The median difference is 0.3 meV. ", "ionisation": {"vertical_ionisation_energy": {"eV": {"ωB97M-V": 11.25, "PBE0-D3(BJ)": 11.06, "r²SCAN-D4": 10.82, "B2GP-PLYP-D3(BJ)": 11.27}, "agreement": "They agree on its sign, and span 0.45 eV (4% of ωB97M-V's).", "of_which_eV": {"spin–orbit": 0.0}}, "adiabatic_ionisation_energy": {"the_ion_is": "loosely held pieces", "eV": {"ωB97M-V": 7.98, "PBE0-D3(BJ)": 7.73, "r²SCAN-D4": 7.71, "B2GP-PLYP-D3(BJ)": 7.97}, "agreement": "They agree on its sign, and span 0.27 eV (3% of ωB97M-V's).", "of_which_eV": {"zero-point": -0.17, "spin–orbit": 0.0}}, "the_ion's_relaxation_from_the_neutral's_structure_in_ωB97M-V_eV": -3.1, "the_orbital_that_is_emptied_in_ωB97M-V": {"percent_on": {"N 2p": 51, "H 1s": 18, "F 2p": 10, "C 2p": 10, "W 5d": 6}, "rms_radius_Å": 1.8, "without_that_electron_it_is_a": "doublet"}, "notes": ["WF6(NMe3)⁺ has 1 stretched or broken W–N bond (4.03 Å). Without the long bond, its pieces are WF6 (Hirshfeld charge +0.09) and C3H9N (Hirshfeld charge +0.92).", "A spectrum is unlikely to show the adiabatic value, since that form is so unlike the neutral, and a barrier may lie between them."]}, "attachment": {"vertical_electron_affinity": {"eV": {"ωB97M-V": 1.77, "PBE0-D3(BJ)": 1.54, "r²SCAN-D4": 1.21, "B2GP-PLYP-D3(BJ)": 1.54}, "agreement": "They agree on its sign, and span 0.56 eV (32% of ωB97M-V's).", "of_which_eV": {"spin–orbit": 0.04}}, "adiabatic_electron_affinity": {"the_ion_is": "loosely held pieces", "eV": {"ωB97M-V": 2.9, "PBE0-D3(BJ)": 2.75, "r²SCAN-D4": 2.37, "B2GP-PLYP-D3(BJ)": 2.68}, "agreement": "They agree on its sign, and span 0.53 eV (18% of ωB97M-V's).", "of_which_eV": {"zero-point": 0.22, "spin–orbit": 0.13}}, "anion's_vertical_detachment_energy": {"the_ion_is": "loosely held pieces", "eV": {"ωB97M-V": 3.89, "PBE0-D3(BJ)": 3.65, "r²SCAN-D4": 3.15, "B2GP-PLYP-D3(BJ)": 3.6}, "agreement": "They agree on its sign, and span 0.74 eV (19% of ωB97M-V's).", "of_which_eV": {"spin–orbit": 0.12}}, "the_ion's_relaxation_from_the_neutral's_structure_in_ωB97M-V_eV": -0.81, "the_extra_electron's_orbital_in_the_relaxed_anion_in_ωB97M-V": {"percent_on": {"W 5d": 65, "F 2p": 28, "beyond the free atoms' filled and partly filled shells": 7}, "rms_radius_Å": 1.3, "without_that_electron_it_is_a": "singlet"}, "notes": ["WF6(NMe3)⁻ has 1 stretched or broken W–N bond (4.97 Å). Without the long bond, its pieces are WF6 (Hirshfeld charge -0.91) and C3H9N (Hirshfeld charge -0.09).", "A spectrum is unlikely to show the adiabatic value, since that form is so unlike the neutral, and a barrier may lie between them.", "In the search's def2-SVP, the lowest form with the neutral's bonds is a doublet 0.3 eV higher, which may not be a minimum."]}, "breaking": {"a_threshold_is": "The least energy that an electron has to bring, for two parts at rest in their lowest forms. An ion can appear later than that, since no barrier or rate of breaking is calculated, and attachment happens only at the molecule's resonances, which aren't calculated either. A negative threshold means that the step gives out energy. To break a bond into neutrals or an ion pair, an electron usually has to excite the molecule first, which can take several eV more than the energy given. Only the breaks that are listed were calculated, and another, such as one within a ligand or the loss of H2 or HX, may need less.", "breaks": [{"parts": [{"species": "WF5(NMe3)", "name": "pentafluoro(trimethylamine)tungsten", "spins": {"WF5(NMe3)": "doublet", "WF5(NMe3)⁺": "singlet", "WF5(NMe3)⁻": "triplet"}, "in_ωB97M-V_eV": {"adiabatic ionisation energy": 7.93, "adiabatic electron affinity": 1.77}}, {"species": "F", "name": "fluorine atom", "spins": {"F": "doublet", "F⁺": "triplet", "F⁻": "singlet"}, "in_ωB97M-V_eV": {"adiabatic ionisation energy": 17.43, "adiabatic electron affinity": 3.34}}], "thresholds": [{"bond dissociation energy at 0 K": "WF6(NMe3) → WF5(NMe3) + F", "eV": {"ωB97M-V": 3.66, "PBE0-D3(BJ)": 3.72, "r²SCAN-D4": 4.22, "B2GP-PLYP-D3(BJ)": 3.74}, "agreement": "They agree on its sign, and span 0.56 eV (15% of ωB97M-V's).", "of_which_eV": {"zero-point": -0.13, "spin–orbit": -0.09}}, {"dissociative ionisation": "e⁻ + WF6(NMe3) → WF5(NMe3)⁺ + F + 2 e⁻", "eV": {"ωB97M-V": 11.59, "PBE0-D3(BJ)": 11.44, "r²SCAN-D4": 11.65, "B2GP-PLYP-D3(BJ)": 11.45}, "agreement": "They agree on its sign, and span 0.21 eV (2% of ωB97M-V's).", "of_which_eV": {"zero-point": -0.08, "spin–orbit": -0.02}, "dissociation_energy_of_WF6(NMe3)⁺_into_these_in_ωB97M-V_eV": 3.61}, {"dissociative ionisation": "e⁻ + WF6(NMe3) → WF5(NMe3) + F⁺ + 2 e⁻", "eV": {"ωB97M-V": 21.09, "PBE0-D3(BJ)": 21.15, "r²SCAN-D4": 21.74, "B2GP-PLYP-D3(BJ)": 21.11}, "agreement": "They agree on its sign, and span 0.65 eV (3% of ωB97M-V's).", "of_which_eV": {"zero-point": -0.13, "spin–orbit": -0.09}, "dissociation_energy_of_WF6(NMe3)⁺_into_these_in_ωB97M-V_eV": 13.11}, {"dissociative attachment": "e⁻ + WF6(NMe3) → WF5(NMe3)⁻ + F", "eV": {"ωB97M-V": 1.89, "PBE0-D3(BJ)": 2.13, "r²SCAN-D4": 2.83, "B2GP-PLYP-D3(BJ)": 2.11}, "agreement": "They agree on its sign, and span 0.94 eV (50% of ωB97M-V's).", "of_which_eV": {"zero-point": -0.2, "spin–orbit": -0.09}, "dissociation_energy_of_WF6(NMe3)⁻_into_these_in_ωB97M-V_eV": 4.79}, {"dissociative attachment": "e⁻ + WF6(NMe3) → WF5(NMe3) + F⁻", "eV": {"ωB97M-V": 0.32, "PBE0-D3(BJ)": 0.5, "r²SCAN-D4": 0.93, "B2GP-PLYP-D3(BJ)": 0.39}, "agreement": "They agree on its sign, and span 0.61 eV (191% of ωB97M-V's).", "of_which_eV": {"zero-point": -0.13, "spin–orbit": -0.09}, "dissociation_energy_of_WF6(NMe3)⁻_into_these_in_ωB97M-V_eV": 3.22}, {"ion pair": "e⁻ + WF6(NMe3) → WF5(NMe3)⁺ + F⁻ + e⁻", "eV": {"ωB97M-V": 8.26, "PBE0-D3(BJ)": 8.22, "r²SCAN-D4": 8.36, "B2GP-PLYP-D3(BJ)": 8.1}, "agreement": "They agree on its sign, and span 0.26 eV (3% of ωB97M-V's).", "of_which_eV": {"zero-point": -0.08, "spin–orbit": -0.01}}]}, {"parts": [{"species": "WF6", "name": "tungsten hexafluoride", "spins": {"WF6": "singlet", "WF6⁺": "doublet", "WF6⁻": "doublet"}, "in_ωB97M-V_eV": {"adiabatic ionisation energy": 13.79, "adiabatic electron affinity": 3.2}}, {"species": "NMe3", "name": "trimethylamine", "spins": {"NMe3": "singlet", "NMe3⁺": "doublet"}, "in_ωB97M-V_eV": {"adiabatic ionisation energy": 7.72}, "notes": ["No form of NMe3⁻ was found that holds its electron and lies less than 1 eV above NMe3, in ωB97X-D3(BJ) and without zero-point energy."]}], "thresholds": [{"bond dissociation energy at 0 K": "WF6(NMe3) → WF6 + NMe3", "eV": {"ωB97M-V": 0.5, "PBE0-D3(BJ)": 0.4, "r²SCAN-D4": 0.48, "B2GP-PLYP-D3(BJ)": 0.52}, "agreement": "They agree on its sign, and span 0.12 eV (24% of ωB97M-V's).", "of_which_eV": {"zero-point": -0.16, "spin–orbit": -0.01}}, {"dissociative ionisation": "e⁻ + WF6(NMe3) → WF6⁺ + NMe3 + 2 e⁻", "eV": {"ωB97M-V": 14.28, "PBE0-D3(BJ)": 14.1, "r²SCAN-D4": 14.22, "B2GP-PLYP-D3(BJ)": 14.32}, "agreement": "They agree on its sign, and span 0.22 eV (2% of ωB97M-V's).", "of_which_eV": {"zero-point": -0.18, "spin–orbit": -0.04}, "dissociation_energy_of_WF6(NMe3)⁺_into_these_in_ωB97M-V_eV": 6.3}, {"dissociative ionisation": "e⁻ + WF6(NMe3) → WF6 + NMe3⁺ + 2 e⁻", "eV": {"ωB97M-V": 8.22, "PBE0-D3(BJ)": 7.96, "r²SCAN-D4": 7.94, "B2GP-PLYP-D3(BJ)": 8.22}, "agreement": "They agree on its sign, and span 0.28 eV (3% of ωB97M-V's).", "of_which_eV": {"zero-point": -0.2, "spin–orbit": -0.01}, "dissociation_energy_of_WF6(NMe3)⁺_into_these_in_ωB97M-V_eV": 0.24}, {"dissociative attachment": "e⁻ + WF6(NMe3) → WF6⁻ + NMe3", "eV": {"ωB97M-V": -2.7, "PBE0-D3(BJ)": -2.58, "r²SCAN-D4": -2.19, "B2GP-PLYP-D3(BJ)": -2.5}, "agreement": "They agree on its sign, and span 0.51 eV (19% of ωB97M-V's).", "of_which_eV": {"zero-point": -0.26, "spin–orbit": -0.14}, "dissociation_energy_of_WF6(NMe3)⁻_into_these_in_ωB97M-V_eV": 0.19}, {"ion pair": "e⁻ + WF6(NMe3) → WF6⁻ + NMe3⁺ + e⁻", "eV": {"ωB97M-V": 5.02, "PBE0-D3(BJ)": 4.99, "r²SCAN-D4": 5.28, "B2GP-PLYP-D3(BJ)": 5.2}, "agreement": "They agree on its sign, and span 0.29 eV (6% of ωB97M-V's).", "of_which_eV": {"zero-point": -0.3, "spin–orbit": -0.14}}]}], "notes": ["In ωB97M-V the lowest dissociative ionisation here is e⁻ + WF6(NMe3) → WF6 + NMe3⁺ + 2 e⁻, at 8.22 eV. It's the lowest in the other methods too.", "In ωB97M-V the lowest dissociative attachment here is e⁻ + WF6(NMe3) → WF6⁻ + NMe3, at -2.70 eV. It's the lowest in the other methods too."]}, "structures": [{"species": "WF6(NMe3)", "spin": "singlet", "in_ωB97X-D3(BJ)": {"parts": [{"part": "W", "count": 1, "Hirshfeld_charge_e": 0.91}, {"part": "F", "count": 6, "distances_Å": {"W–F": 1.866}, "Hirshfeld_charge_e": -0.19}, {"part": "NMe3", "count": 1, "distances_Å": {"W–N": 2.42}, "Hirshfeld_charge_e": 0.24}], "angles_degrees": {"F–W–F": [76, 78, 79, 80, 87, 97, 124, 125, 129, 130, 149, 150], "F–W–N": [73, 77, 136, 148]}, "zero_point_energy_eV": 3.852, "atoms_Å": "W 0.000 0.000 0.000; F 1.818 -0.413 0.093; F 0.061 -1.512 -1.077; F 0.233 -0.010 1.853; F -1.470 -0.999 0.555; F -1.359 1.279 -0.062; F 0.356 0.775 -1.660; C 0.201 2.769 1.673; N 0.999 2.121 0.599; C 2.379 1.946 1.109; C 1.041 3.051 -0.553; H -0.818 2.956 1.318; H 0.672 3.728 1.943; H 0.169 2.122 2.556; H 3.024 1.560 0.314; H 2.765 2.919 1.456; H 2.375 1.234 1.943; H 1.699 2.650 -1.331; H 1.422 4.029 -0.217; H 0.033 3.172 -0.965"}}, {"species": "WF6(NMe3)⁺", "spin": "doublet", "⟨S²⟩_in_ωB97M-V": 0.75, "starts_relaxed": {"by the learned potential": 22, "by DFT": 2}, "in_ωB97X-D3(BJ)": {"parts": [{"part": "W", "count": 1, "Hirshfeld_charge_e": 1.01, "Hirshfeld_spin": 0.0}, {"part": "F", "count": 3, "distances_Å": {"W–F": 1.816}, "Hirshfeld_charge_e": -0.13, "Hirshfeld_spin": 0.0}, {"part": "F", "count": 3, "distances_Å": {"W–F": 1.855}, "Hirshfeld_charge_e": -0.18, "Hirshfeld_spin": 0.0}, {"part": "NMe3", "count": 1, "distances_Å": {"W–N": 4.026}, "Hirshfeld_charge_e": 0.92, "Hirshfeld_spin": 0.99}], "angles_degrees": {"F–W–F": [87, 90, 92, 93, 176], "F–W–N": [51, 53, 122, 123, 125]}, "zero_point_energy_eV": 3.68, "atoms_Å": "W 0.000 0.000 0.000; F 0.571 -0.859 1.495; F 1.376 -0.647 -0.994; F 1.018 1.484 0.449; F -0.600 0.980 -1.458; F -1.380 0.783 0.961; F -1.089 -1.376 -0.470; C -2.508 3.495 -0.402; N -1.135 3.860 -0.138; C -0.690 4.057 1.222; C -0.234 4.120 -1.236; H -2.995 4.332 -0.934; H -3.034 3.279 0.535; H -2.520 2.617 -1.068; H -1.246 4.911 1.650; H 0.388 4.252 1.247; H -0.938 3.160 1.811; H -0.707 3.860 -2.190; H 0.687 3.534 -1.086; H 0.037 5.191 -1.220"}}, {"species": "WF6(NMe3)⁻", "spin": "doublet", "⟨S²⟩_in_ωB97M-V": 0.75, "starts_relaxed": {"by the learned potential": 22, "by DFT": 3}, "in_ωB97X-D3(BJ)": {"parts": [{"part": "W", "count": 1, "Hirshfeld_charge_e": 0.7, "Hirshfeld_spin": 0.78}, {"part": "F", "count": 2, "distances_Å": {"W–F": 1.901}, "Hirshfeld_charge_e": -0.28, "Hirshfeld_spin": 0.04}, {"part": "F", "count": 2, "distances_Å": {"W–F": 1.883}, "Hirshfeld_charge_e": -0.26, "Hirshfeld_spin": 0.02}, {"part": "F", "count": 1, "distances_Å": {"W–F": 1.926}, "Hirshfeld_charge_e": -0.27, "Hirshfeld_spin": 0.05}, {"part": "F", "count": 1, "distances_Å": {"W–F": 1.917}, "Hirshfeld_charge_e": -0.29, "Hirshfeld_spin": 0.06}, {"part": "NMe3", "count": 1, "distances_Å": {"W–N": 4.971}, "Hirshfeld_charge_e": -0.09, "Hirshfeld_spin": 0.0}], "angles_degrees": {"F–W–F": [87, 89, 91, 92, 93, 179, 180], "F–W–N": [48, 50, 71, 108, 130, 132]}, "zero_point_energy_eV": 3.628, "atoms_Å": "W 0.000 0.000 0.000; F 0.595 -1.552 0.922; F 1.358 -0.123 -1.299; F 1.184 1.060 1.088; F -0.602 1.558 -0.919; F -1.356 0.147 1.302; F -1.181 -1.059 -1.076; C -1.064 3.563 1.854; N -0.230 4.720 1.544; C -1.037 5.846 1.122; C 0.768 4.386 0.535; H -1.652 3.214 0.979; H -1.761 3.818 2.669; H -0.434 2.723 2.178; H -1.614 5.638 0.191; H -0.395 6.723 0.933; H -1.757 6.114 1.913; H 1.356 3.518 0.866; H 1.445 5.244 0.387; H 0.311 4.119 -0.441"}}], "run_times": ["ωB97X-D3(BJ) relaxations of a neutral species, with its vibrations, and its single points in four functionals and with spin–orbit coupling, and its ions at that structure, its Hartree–Fock orbitals and its dipole in small fields, in PySCF, 2 runs (19 to 20 atoms): 1,039 to 2,010 s each on 16 vCPUs (AMD EPYC).", "search over the ions' shapes, conformers and spins, with the learned potential OrbMol-v2, 4 runs (7 to 20 atoms): 30 to 127 s each on 4 vCPUs (AMD EPYC).", "ωB97X-D3(BJ) relaxations of a cation, with its vibrations, and its single points in four functionals and with spin–orbit coupling, in PySCF, 2 runs (19 to 20 atoms): 972 to 1,675 s each on 16 vCPUs (AMD EPYC).", "ωB97X-D3(BJ) relaxations of an anion, with its vibrations, and its single points in four functionals and with spin–orbit coupling, in PySCF, 2 runs (19 to 20 atoms): 1,743 to 3,286 s each on 16 vCPUs (AMD EPYC).", "search over shapes, conformers and spins, with the learned potential OrbMol-v2 (19 atoms): 83 s on 4 vCPUs (AMD EPYC).", "ωB97X-D3(BJ) relaxations of a neutral species, with its vibrations, and its single points in four functionals and with spin–orbit coupling, and its ions at that structure, its Hartree–Fock orbitals and its dipole in small fields, in PySCF, 2 runs (1 to 13 atoms): 14 to 304 s each on 4 vCPUs (AMD EPYC).", "ωB97X-D3(BJ) relaxations of a cation, with its vibrations, and its single points in four functionals and with spin–orbit coupling, in PySCF, 2 runs (1 to 13 atoms): 10 to 242 s each on 4 vCPUs (AMD EPYC).", "ωB97X-D3(BJ) relaxations of an anion, with its vibrations, and its single points in four functionals and with spin–orbit coupling, in PySCF (1 atoms): 13 s on 4 vCPUs (AMD EPYC).", "ωB97X-D3(BJ) relaxations of a neutral species, with its vibrations, and its single points in four functionals and with spin–orbit coupling, and its ions at that structure, its Hartree–Fock orbitals and its dipole in small fields, in PySCF (7 atoms): 1,383 s on 8 vCPUs (AMD EPYC).", "ωB97X-D3(BJ) relaxations of a cation, with its vibrations, and its single points in four functionals and with spin–orbit coupling, in PySCF (7 atoms): 880 s on 8 vCPUs (AMD EPYC).", "ωB97X-D3(BJ) relaxations of an anion, with its vibrations, and its single points in four functionals and with spin–orbit coupling, in PySCF (7 atoms): 1,202 s on 8 vCPUs (AMD EPYC).", "ωB97X-D3(BJ) relaxations of an anion, in PySCF (13 atoms): 129 s on 4 vCPUs (AMD EPYC)."]}